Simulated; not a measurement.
{"formula": "ErW(CN)8·4H2O", "space_group": "P4/nmm", "property": "one free layer's structure and bands, and the energy to peel it off the crystal", "method": {"name": "r²SCAN+rVV10, with HSE06 for the gap that is marked so", "program": "our DFT code", "known_error": "Layers with moments or a Hubbard U are all but untested against measurement, and in our tests of r²SCAN+rVV10 on others its exfoliation energies lay within the wide scatter of measurements for three crystals and 35% under the one measurement for a fourth, the gaps of 11 monolayers were on average a fifth narrower than tunnelling spectra give on a substrate (which itself narrows them), and the ionisation energies of three dichalcogenides were within 0.15 eV of the usual values on a substrate, so that with the narrow gaps their affinities came out 0.4 to 0.6 eV too large, while wide-gap BN's ionisation energy was 1.5 eV too small. Those tests were all without HSE06."}, "notes": ["Energies are for each Å² that the layer has in the crystal.", "The layers touch through hydrogen atoms and may be held by hydrogen bonds, which hold none of the crystals in our tests.", "The band edges leave out the 4f levels of Er, which may really lie in the gap and set the ionisation energy or the affinity.", "The layer's values leave out spin–orbit coupling, which can narrow a gap by several tenths of an eV, and move its edges, where they have W states.", "The free layer keeps the order of spins that it has within the crystal, and no other was tried.", "The shortest contact between the crystal's layers is N–H.", "The layer was relaxed with about 14 Å of vacuum between its images, keeping its symmetry, and wasn't tested for distortions or unstable vibrations. Its cell is converged to about 0.3% by its stress, with any steps made between relaxations in fixed cells.", "The space group and the ground state are the bulk crystal's, as are the sizes of the errors in the later notes, though their warnings about the method hold for the layer too.", "The remaining notes are on the crystal's structure and ground state.", "Er is calculated as trivalent, with its 4f electrons held in the core, so their moment and levels are left out. Its PAW file is pslibrary's, regenerated with an added f projector that was set by agreement with VASP.", "Without a U, the gap in r²SCAN+rVV10 of a compound with moments on an open d shell can be several times too narrow.", "r²SCAN+rVV10 can choose the wrong magnetic order, or give one to a crystal that really has none."], "caution": "Some of these results are doubtful; see the notes after them.", "structure": {"free_layer": {"layer_group_in_its_standard_setting": "p4/nmm", "cell": {"a": 9.981, "b": 9.981, "gamma": 90.0}, "columns": ["element", "x", "y", "height_Å", "moment_within_its_sphere_μB"], "atoms": [["Er", 0.0, 0.0, -2.429, 0.0], ["Er", 0.5, 0.5, 2.429, 0.0], ["W", 0.0, 0.5, 0.0, 0.36], ["W", 0.5, 0.0, 0.0, -0.36], ["C", 0.1251, 0.5, -1.767, -0.01], ["C", 0.5, 0.1251, -1.767, 0.01], ["C", 0.5, 0.8749, -1.767, 0.01], ["C", 0.8749, 0.5, -1.767, -0.01], ["C", 0.0, 0.2982, -0.646, -0.01], ["C", 0.0, 0.7018, -0.646, -0.01], ["C", 0.2982, 0.0, -0.646, 0.01], ["C", 0.7018, 0.0, -0.646, 0.01], ["C", 0.2018, 0.5, 0.646, -0.01], ["C", 0.5, 0.2018, 0.646, 0.01], ["C", 0.5, 0.7982, 0.646, 0.01], ["C", 0.7982, 0.5, 0.646, -0.01], ["C", 0.0, 0.3749, 1.767, -0.01], ["C", 0.0, 0.6251, 1.767, -0.01], ["C", 0.3749, 0.0, 1.767, 0.01], ["C", 0.6251, 0.0, 1.767, 0.01], ["O", 0.1515, 0.1515, -3.552, 0.0], ["O", 0.1515, 0.8485, -3.552, 0.0], ["O", 0.8485, 0.1515, -3.552, 0.0], ["O", 0.8485, 0.8485, -3.552, 0.0], ["O", 0.3485, 0.3485, 3.552, 0.0], ["O", 0.3485, 0.6515, 3.552, 0.0], ["O", 0.6515, 0.3485, 3.552, 0.0], ["O", 0.6515, 0.6515, 3.552, 0.0], ["N", 0.1844, 0.5, -2.766, 0.01], ["N", 0.5, 0.1844, -2.766, -0.01], ["N", 0.5, 0.8156, -2.766, -0.01], ["N", 0.8156, 0.5, -2.766, 0.01], ["N", 0.0, 0.1933, -1.134, 0.03], ["N", 0.0, 0.8067, -1.134, 0.03], ["N", 0.1933, 0.0, -1.134, -0.03], ["N", 0.8067, 0.0, -1.134, -0.03], ["N", 0.3067, 0.5, 1.134, 0.03], ["N", 0.5, 0.3067, 1.134, -0.03], ["N", 0.5, 0.6933, 1.134, -0.03], ["N", 0.6933, 0.5, 1.134, 0.03], ["N", 0.0, 0.3156, 2.766, 0.01], ["N", 0.0, 0.6844, 2.766, 0.01], ["N", 0.3156, 0.0, 2.766, -0.01], ["N", 0.6844, 0.0, 2.766, -0.01], ["H", 0.1398, 0.2473, -3.44, 0.0], ["H", 0.1398, 0.7527, -3.44, 0.0], ["H", 0.2473, 0.1398, -3.44, 0.0], ["H", 0.2473, 0.8602, -3.44, 0.0], ["H", 0.7527, 0.1398, -3.44, 0.0], ["H", 0.7527, 0.8602, -3.44, 0.0], ["H", 0.8602, 0.2473, -3.44, 0.0], ["H", 0.8602, 0.7527, -3.44, 0.0], ["H", 0.2527, 0.3602, 3.44, 0.0], ["H", 0.2527, 0.6398, 3.44, 0.0], ["H", 0.3602, 0.2527, 3.44, 0.0], ["H", 0.3602, 0.7473, 3.44, 0.0], ["H", 0.6398, 0.2527, 3.44, 0.0], ["H", 0.6398, 0.7473, 3.44, 0.0], ["H", 0.7473, 0.3602, 3.44, 0.0], ["H", 0.7473, 0.6398, 3.44, 0.0]], "relaxed_in": "r²SCAN+rVV10"}, "bulk_crystal": {"origin_choice": 2, "cell": {"a": 10.393, "c": 7.669}, "sites": [["Er", "2c", 0.25, 0.25, 0.2923], ["W", "2a", 0.75, 0.25, 0], ["C", "8i", 0.25, 0.5529, 0.0807], ["C", "8i", 0.25, 0.6293, 0.772], ["O", "8j", 0.1146, 0.1146, 0.4503], ["N", "8i", 0.25, 0.0522, 0.1301], ["N", "8i", 0.25, 0.5658, 0.6481], ["H", "16k", 0.0433, 0.1501, 0.5181]], "relaxed_in": "r²SCAN+rVV10", "starting_structure": "a measured one from the Crystallography Open Database"}}, "values": {"exfoliation_energy_meV_per_Å2": 44.2, "exfoliation_energy_meV_per_atom": 79, "exfoliation_energy_without_relaxing_the_layer_meV_per_Å2": 84.0, "layer_band_gap_eV": 1.13, "layer_gap_is_direct": null, "layer_least_direct_gap_eV": 1.14, "layer_least_direct_gap_at": "X", "layer_band_gap_hse06_eV": 1.98, "layer_ionisation_energy_eV": 6.87, "layer_electron_affinity_eV": 5.73, "layer_magnetic_order_without_4f_moments": "antiferromagnetic", "layer_thickness_between_outermost_nuclei_Å": 7.1, "layer_strain_when_freed_percent": -4.0, "layer_spacing_in_the_crystal_Å": 7.67, "shortest_contact_between_layers_Å": 1.83}, "ground_state": {"method": "r²SCAN+rVV10", "program": "our DFT code", "energy_above_hull_meV_per_atom": 390, "magnetic_order_without_4f_moments": "antiferromagnetic"}, "notes_on_the_results": {"notes": ["The layer changes its shape when it's freed, with atoms moving by up to 0.8 Å.", "The layer's gap comes out indirect, with its valence top at M and its conduction bottom at X, but by under 0.1 eV, too little for the method to settle.", "In HSE06, by our DFT code, at the same positions and without spin–orbit coupling, the layer's gap is 1.98 eV. The crystal's gap in HSE06 is 2.01 eV.", "The remaining notes are on the crystal's structure and ground state.", "The ground state leaves out spin–orbit coupling, which is strong on W, and can change or remove the moments, and with them the order and any gap."]}, "run_times": {"this_property": ["Our DFT code, r²SCAN+rVV10 single point, 4 runs (spin-polarised): from 30 s (60 atoms, 9 k-points, cell with vacuum) to 52 s (120 atoms, 18 k-points) on 16 vCPUs (AMD EPYC), summing to 2.6 min.", "Our DFT code, r²SCAN+rVV10 relaxation in a fixed cell, 5 runs (60 atoms, 9 k-points, spin-polarised, cell with vacuum): from 53 s (8 steps) to 90 s (9 steps) on 16 vCPUs (AMD EPYC), summing to 5.9 min.", "Our DFT code, r²SCAN+rVV10 single point with band energies, 2 runs (60 atoms, 9 k-points, spin-polarised, cell with vacuum): 89 s (bands at 20 k-points) and 99 s (bands at 18 k-points) on 16 vCPUs (AMD EPYC).", "Our DFT code, HSE06 single point (60 atoms, 4 k-points, spin-polarised, cell with vacuum): 16 min on 32 vCPUs (AMD EPYC).", "Our DFT code, HSE06 single point with band energies (120 atoms, 4 k-points, bands at 2 k-points, spin-polarised): 2.7 h on 32 vCPUs (AMD EPYC).", "Together these used 97 vCPU-hours."]}}